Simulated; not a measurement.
{"formula": "LiYbBi", "space_group": "Pnma", "property": "Seebeck coefficient against doping and temperature", "of": {"carriers": "holes"}, "method": {"name": "Boltzmann equation at a constant relaxation time, on HSE06's bands with spin–orbit coupling, as our own script fitted them to its levels and r²SCAN's", "program": "The DFT code and BoltzTraP2 26.3.1", "known_error": "In our tests on five undoped semimetals at 300 K, it had the wrong sign in two, and missed the measured coefficients by 8 to 79 μV/K, while it gave another, Fe₂VAl, a false gap of about 1 eV. In later tests with the DFT code on ScAs and WSi₂, whose bands overlap by over 1 eV, it had the right signs, and missed their small coefficients by up to 7 μV/K. Our only test on a doped crystal whose bands overlap by over 0.1 eV in r²SCAN was Cu₃SbSe₄, which is really a semiconductor, and there it missed measured coefficients by up to 370 μV/K."}, "notes": ["BoltzTraP2 interpolated the bands from 630 k-points that symmetry leaves distinct, and misses further points near the edges by about 6 meV.", "The undoped values hang on the gap, and the coefficient above all on the assumption that electrons and holes have the same relaxation time.", "Each mass is that of one parabolic band with as many holes and the same conductivity or Seebeck coefficient. Those are of the holes alone, and count the undoped crystal's own among them.", "The values without an axis are for grains of all orientations side by side.", "While one sign of carrier conducts, the coefficient depends on how the relaxation time changes with energy, and not on its length. The second set of values has scattering in proportion to the density of states, which in doped crystals missed measurements by more, nearly always falling short, and sometimes had the wrong sign.", "Doping only moves the Fermi level in the static crystal's bands, which is crude at 10²¹ per cm³. Phonon drag and polarons are left out, and whether the crystal can be so doped or so heated isn't calculated.", "The remaining notes are on the crystal's structure and ground state.", "r²SCAN binds trivalent Yb too weakly, by about 0.6 eV for each Yb atom beyond its usual error, and divalent YbCl₂ by 0.4, in our tests against measurement."], "caution": "Some of these results are doubtful; see the notes after them.", "structure": {"cell": {"a": 7.585, "b": 4.687, "c": 8.342}, "sites": [["Li", "4c", 0.1592, 0.25, 0.0745], ["Yb", "4c", 0.0087, 0.25, 0.7077], ["Bi", "4c", 0.2669, 0.25, 0.4037]], "relaxed_in": "r²SCAN+rVV10", "starting_structure": "a calculated one from the Materials Project"}, "values": {"seebeck_coefficient_microvolt_per_K": null}, "ground_state": {"method": "r²SCAN+rVV10", "program": "dft", "energy_above_hull_meV_per_atom": 0, "magnetic_order": "none"}, "notes_on_the_results": {"notes": ["The fit to HSE06's levels misses by more than our check allows. So the figures are only a guide, and aren't counted as this crystal's values.", "The bands are r²SCAN's, corrected by a fit to HSE06's own levels at 62 k-points. Near the edges the fit misses a point that is left out of it by about 100 meV, on average.", "The bands have next to no gap or overlap, against an overlap of 0.21 eV in r²SCAN with spin–orbit coupling. A narrow gap or an overlap can change much with the method, and these results with it. HSE06 was made self-consistent on a thin k-mesh, which can widen a narrow gap by about 0.05 eV. HSE06 places f bands only roughly, so these results would be unreliable if the narrow f bands of Yb lay near a band edge, which this calculation doesn't tell.", "Within 0.3 eV of their top, the valence bands have maxima at a point near k = (0.06, 0, 0.06) (2 valleys), at Γ (one valley, 0.04 eV lower), at a point near k = (0, 0.08, 0) (2 valleys, 0.04 eV lower), at a point near k = (0.04, 0.07, 0.06) (8 valleys, 0.07 eV lower) and further off at other points. Here k is in the reciprocal axes of the conventional cell. Near the valence band's top the fit misses one of HSE06's own levels by 92 meV, so a valley there may be only the fit's, and the holes' masses and coefficients may be well off. Valleys with a barrier of under 15 meV between them count as one.", "If the real crystal has a gap, even HSE06 may leave it too narrow or closed, since the structure was relaxed without one, which can move the bonds that set it.", "The undoped crystal's own electrons and holes change the coefficient by 10 μV/K or more up to 10¹⁹ per cm³ at 300 K, up to 10¹⁹ at 600 K and up to 10¹⁹ at 900 K, and the second set's often at heavier doping and lower temperature too. Those values hang on the gap, and on giving electrons and holes the same relaxation time.", "A null Seebeck coefficient at one doping is where the Fermi level would lie over 0.5 eV beyond the gap, which wasn't calculated.", "The highest power factor is sought among the dopings of 10¹⁷ to 10²¹ per cm³ that give the coefficient the carriers' own sign, and leave the Fermi level within 0.5 eV of the gap. At 600 and 900 K its coefficient is under 100 μV/K in size, so the carriers' own conduction of heat would leave a poor thermoelectric.", "The remaining notes are on the crystal's structure and ground state.", "r²SCAN puts ytterbium's filled 4f states too high, which often closes a gap. In that functional the crystal's electrons nearly fill whole bands, so the real one may well be a semiconductor.", "Spin–orbit coupling takes the ground state's density of states at the Fermi level from 0.22 to 4.99 per eV per atom. So large a change may come from a sharp peak, and is then unreliable."]}, "run_times": {"this_property": ["r²SCAN single point (12 atoms, 45 k-points): 13 s on 4 vCPUs (Intel Xeon).", "r²SCAN single point (12 atoms, 320 k-points): 8 s on 16 vCPUs (AMD EPYC).", "r²SCAN single point with band energies, 2 runs (12 atoms, 160 k-points): 16 s (bands at 160 k-points) and 16 s (bands at 457 k-points) on 16 vCPUs (AMD EPYC).", "r²SCAN single point with band energies, 2 runs (12 atoms, 160 k-points): 31 s (bands at 21 k-points) and 32 s (bands at 15 k-points) on 4 vCPUs (Intel Xeon).", "r²SCAN+SOC single point with band energies, 14 runs (12 atoms, 200 k-points): from 22 s (bands at 4 k-points) to 4.7 min (bands at 86 k-points) on 16 vCPUs, summing to 14 min.", "Gaussian-process model of a hybrid's correction to the bands, 5 runs: 2 to 6 s each on 4 vCPUs (AMD EPYC), summing to 16 s.", "HSE06+SOC single point with band energies, 5 runs (12 atoms, 18 k-points, light settings): from 21 min to 36 min (both of those: bands at 12 k-points) on 32 vCPUs (Intel Xeon), summing to 2.3 h.", "BoltzTraP2, band interpolation and Boltzmann transport (12 atoms, 14 bands, 630 irreducible k-points): 20 s on 4 vCPUs (AMD EPYC).", "BoltzTraP2, band interpolation and search for valleys (12 atoms, 14 bands, 630 irreducible k-points): 15 s on 4 vCPUs (AMD EPYC).", "Together these used 78 vCPU-hours."]}}